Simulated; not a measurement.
{"series": "H₂ splitting across Ti–O in amorphous films", "what_changes": "the film", "about": "These values are gathered from the members' own records, and the series may have further members that aren't given here. A pair of members is compared in the methods that have both. The methods disagree on it if two put it in opposite orders, each by more than any stated margin, and it's otherwise too close to tell if one is within that margin. Signs are counted likewise. A percentage is null where the mean size is within the margin. Agreement between methods doesn't show that they're right.", "quantities": [{"quantity": "the lowest top over the free gas, in eV", "methods_and_checks": ["Plane-wave PAW DFT in VASP 6.6.1, at Γ, in periodic amorphous cells with no surface, which a learned potential quenched or annealed and DFT relaxed. The learned potential PET-MAD searched the bonds, and r²SCAN+rVV10 repeated a few. The other methods are single points at its structures. A molecule H–Y splits across a bond M–X, to give M–Y and X–H. It reacts, with no second one to help it, and energies have no zero-point term. A top is a path's highest saddle, and its barrier counts from the lowest minimum found before it, inside the film. A lowest value is among the few bonds that DFT repeated, and a typical one is a mean over about three near the potential's median. Energies over the free gas include the strain of making room in a cell of fixed volume, which a surface would spare, and which can outweigh the bonds' own energies in a dense film or for a large molecule. At a metal, Y usually ends among several cations, of which M is only one and needn't be the nearest, so a film's different bonds can give much the same products. In a silicate X may have no second Si, so that the reaction there cuts no bridge between two Si. These reactions missed our thin check against measurements: the lowest energies of reaction were about 1.1 eV (530%) too low, the measured ones lay between our lowest and typical ones, and one of three orders was wrong. In small molecules all four functionals put such tops about 0.2 eV (15%) under CCSD(T)'s, so their agreement doesn't bound the error. A typical value is also unsure by about 0.2 eV (11 to 27%), from the choice of bonds. In films with a metal, a harder search moved values by up to 0.4 eV (about half their size), and a large molecule's typical ones by far more."], "members": [{"member": "amorphous SrTiO₃", "note": "M and X stay bonded.", "r²SCAN+rVV10": 0.73, "r²SCAN": 0.85, "rev-vdW-DF2": 0.85, "PBE0-D3(BJ)": 0.62}, {"member": "amorphous TiO₂", "note": "M and X stay bonded.", "r²SCAN+rVV10": 1.13, "r²SCAN": 1.26, "rev-vdW-DF2": 1.2, "PBE0-D3(BJ)": 1.09}], "agreement": {"margin": 0.1, "all methods": {"on_each_member's_sign": {"agree": 2, "disagree": 0}, "on_each_pair's_order": {"agree": 1, "disagree": 0}}, "r²SCAN against r²SCAN+rVV10": {"on_each_member's_sign": {"agree": 2, "disagree": 0}, "on_each_pair's_order": {"agree": 1, "disagree": 0}, "mean_difference": 0.125, "mean_absolute_difference_as_percent_of_the_mean_size": 13.4, "mean_absolute_difference_in_changes_between_members_as_percent_of_their_mean_size": 2.5}, "rev-vdW-DF2 against r²SCAN+rVV10": {"on_each_member's_sign": {"agree": 2, "disagree": 0}, "on_each_pair's_order": {"agree": 1, "disagree": 0}, "mean_difference": 0.095, "mean_absolute_difference_as_percent_of_the_mean_size": 10.2, "mean_absolute_difference_in_changes_between_members_as_percent_of_their_mean_size": 12.5}, "PBE0-D3(BJ) against r²SCAN+rVV10": {"on_each_member's_sign": {"agree": 2, "disagree": 0}, "on_each_pair's_order": {"agree": 1, "disagree": 0}, "mean_difference": -0.075, "mean_absolute_difference_as_percent_of_the_mean_size": 8.1, "mean_absolute_difference_in_changes_between_members_as_percent_of_their_mean_size": 17.5}}}, {"quantity": "the barrier at the bond with the lowest top, in eV", "methods_and_checks": ["Plane-wave PAW DFT in VASP 6.6.1, at Γ, in periodic amorphous cells with no surface, which a learned potential quenched or annealed and DFT relaxed. The learned potential PET-MAD searched the bonds, and r²SCAN+rVV10 repeated a few. The other methods are single points at its structures. A molecule H–Y splits across a bond M–X, to give M–Y and X–H. It reacts, with no second one to help it, and energies have no zero-point term. A top is a path's highest saddle, and its barrier counts from the lowest minimum found before it, inside the film. A lowest value is among the few bonds that DFT repeated, and a typical one is a mean over about three near the potential's median. Energies over the free gas include the strain of making room in a cell of fixed volume, which a surface would spare, and which can outweigh the bonds' own energies in a dense film or for a large molecule. At a metal, Y usually ends among several cations, of which M is only one and needn't be the nearest, so a film's different bonds can give much the same products. In a silicate X may have no second Si, so that the reaction there cuts no bridge between two Si. These reactions missed our thin check against measurements: the lowest energies of reaction were about 1.1 eV (530%) too low, the measured ones lay between our lowest and typical ones, and one of three orders was wrong. In small molecules all four functionals put such tops about 0.2 eV (15%) under CCSD(T)'s, so their agreement doesn't bound the error. A typical value is also unsure by about 0.2 eV (11 to 27%), from the choice of bonds. In films with a metal, a harder search moved values by up to 0.4 eV (about half their size), and a large molecule's typical ones by far more."], "members": [{"member": "amorphous SrTiO₃", "note": "M and X stay bonded.", "r²SCAN+rVV10": 0.43, "r²SCAN": 0.43, "rev-vdW-DF2": 0.47, "PBE0-D3(BJ)": 0.43}, {"member": "amorphous TiO₂", "note": "M and X stay bonded.", "r²SCAN+rVV10": 0.44, "r²SCAN": 0.45, "rev-vdW-DF2": 0.43, "PBE0-D3(BJ)": 0.48}], "agreement": {"margin": 0.1, "all methods": {"on_each_member's_sign": {"agree": 2, "disagree": 0}, "on_each_pair's_order": {"agree": 0, "disagree": 0, "too_close_to_tell": 1}}, "r²SCAN against r²SCAN+rVV10": {"on_each_member's_sign": {"agree": 2, "disagree": 0}, "on_each_pair's_order": {"agree": 0, "disagree": 0, "too_close_to_tell": 1}, "mean_difference": 0.005, "mean_absolute_difference_as_percent_of_the_mean_size": 1.1, "mean_absolute_difference_in_changes_between_members_as_percent_of_their_mean_size": null}, "rev-vdW-DF2 against r²SCAN+rVV10": {"on_each_member's_sign": {"agree": 2, "disagree": 0}, "on_each_pair's_order": {"agree": 0, "disagree": 0, "too_close_to_tell": 1}, "mean_difference": 0.015, "mean_absolute_difference_as_percent_of_the_mean_size": 5.7, "mean_absolute_difference_in_changes_between_members_as_percent_of_their_mean_size": null}, "PBE0-D3(BJ) against r²SCAN+rVV10": {"on_each_member's_sign": {"agree": 2, "disagree": 0}, "on_each_pair's_order": {"agree": 0, "disagree": 0, "too_close_to_tell": 1}, "mean_difference": 0.02, "mean_absolute_difference_as_percent_of_the_mean_size": 4.6, "mean_absolute_difference_in_changes_between_members_as_percent_of_their_mean_size": null}}}, {"quantity": "the lowest energy of reaction, in eV", "methods_and_checks": ["Plane-wave PAW DFT in VASP 6.6.1, at Γ, in periodic amorphous cells with no surface, which a learned potential quenched or annealed and DFT relaxed. The learned potential PET-MAD searched the bonds, and r²SCAN+rVV10 repeated a few. The other methods are single points at its structures. A molecule H–Y splits across a bond M–X, to give M–Y and X–H. It reacts, with no second one to help it, and energies have no zero-point term. A top is a path's highest saddle, and its barrier counts from the lowest minimum found before it, inside the film. A lowest value is among the few bonds that DFT repeated, and a typical one is a mean over about three near the potential's median. Energies over the free gas include the strain of making room in a cell of fixed volume, which a surface would spare, and which can outweigh the bonds' own energies in a dense film or for a large molecule. At a metal, Y usually ends among several cations, of which M is only one and needn't be the nearest, so a film's different bonds can give much the same products. In a silicate X may have no second Si, so that the reaction there cuts no bridge between two Si. These reactions missed our thin check against measurements: the lowest energies of reaction were about 1.1 eV (530%) too low, the measured ones lay between our lowest and typical ones, and one of three orders was wrong. In small molecules all four functionals put such tops about 0.2 eV (15%) under CCSD(T)'s, so their agreement doesn't bound the error. A typical value is also unsure by about 0.2 eV (11 to 27%), from the choice of bonds. In films with a metal, a harder search moved values by up to 0.4 eV (about half their size), and a large molecule's typical ones by far more."], "members": [{"member": "amorphous SrTiO₃", "note": "H₂ might instead reduce the cations, with both H on O, which wasn't searched, and may end far lower. M and X stay bonded.", "r²SCAN+rVV10": 0.09, "r²SCAN": 0.22, "rev-vdW-DF2": 0.27, "PBE0-D3(BJ)": -0.1}, {"member": "amorphous TiO₂", "note": "H₂ might instead reduce the cations, with both H on O, which wasn't searched, and may end far lower. M and X stay bonded.", "r²SCAN+rVV10": 0.45, "r²SCAN": 0.6, "rev-vdW-DF2": 0.5, "PBE0-D3(BJ)": 0.41}], "agreement": {"margin": 0.1, "all methods": {"on_each_member's_sign": {"agree": 1, "disagree": 0, "too_close_to_tell": 1}, "on_each_pair's_order": {"agree": 1, "disagree": 0}}, "r²SCAN against r²SCAN+rVV10": {"on_each_member's_sign": {"agree": 1, "disagree": 0, "too_close_to_tell": 1}, "on_each_pair's_order": {"agree": 1, "disagree": 0}, "mean_difference": 0.14, "mean_absolute_difference_as_percent_of_the_mean_size": 51.9, "mean_absolute_difference_in_changes_between_members_as_percent_of_their_mean_size": 5.6}, "rev-vdW-DF2 against r²SCAN+rVV10": {"on_each_member's_sign": {"agree": 1, "disagree": 0, "too_close_to_tell": 1}, "on_each_pair's_order": {"agree": 1, "disagree": 0}, "mean_difference": 0.115, "mean_absolute_difference_as_percent_of_the_mean_size": 42.6, "mean_absolute_difference_in_changes_between_members_as_percent_of_their_mean_size": 36.1}, "PBE0-D3(BJ) against r²SCAN+rVV10": {"on_each_member's_sign": {"agree": 1, "disagree": 0, "too_close_to_tell": 1}, "on_each_pair's_order": {"agree": 1, "disagree": 0}, "mean_difference": -0.115, "mean_absolute_difference_as_percent_of_the_mean_size": 42.6, "mean_absolute_difference_in_changes_between_members_as_percent_of_their_mean_size": 41.7}}}, {"quantity": "a typical top over the free gas, in eV", "methods_and_checks": ["Plane-wave PAW DFT in VASP 6.6.1, at Γ, in periodic amorphous cells with no surface, which a learned potential quenched or annealed and DFT relaxed. The learned potential PET-MAD searched the bonds, and r²SCAN+rVV10 repeated a few. The other methods are single points at its structures. A molecule H–Y splits across a bond M–X, to give M–Y and X–H. It reacts, with no second one to help it, and energies have no zero-point term. A top is a path's highest saddle, and its barrier counts from the lowest minimum found before it, inside the film. A lowest value is among the few bonds that DFT repeated, and a typical one is a mean over about three near the potential's median. Energies over the free gas include the strain of making room in a cell of fixed volume, which a surface would spare, and which can outweigh the bonds' own energies in a dense film or for a large molecule. At a metal, Y usually ends among several cations, of which M is only one and needn't be the nearest, so a film's different bonds can give much the same products. In a silicate X may have no second Si, so that the reaction there cuts no bridge between two Si. These reactions missed our thin check against measurements: the lowest energies of reaction were about 1.1 eV (530%) too low, the measured ones lay between our lowest and typical ones, and one of three orders was wrong. In small molecules all four functionals put such tops about 0.2 eV (15%) under CCSD(T)'s, so their agreement doesn't bound the error. A typical value is also unsure by about 0.2 eV (11 to 27%), from the choice of bonds. In films with a metal, a harder search moved values by up to 0.4 eV (about half their size), and a large molecule's typical ones by far more."], "members": [{"member": "amorphous SrTiO₃", "note": "It's over 3 bonds. M and X stay bonded at 2 of them.", "r²SCAN+rVV10": 1.7, "r²SCAN": 1.83, "rev-vdW-DF2": 1.79, "PBE0-D3(BJ)": 1.66}, {"member": "amorphous TiO₂", "note": "It's over 3 bonds. M and X stay bonded at 2 of them. A doubt at one of them: With the gas taken from the path's start, the film relaxes to a form 0.19 eV over its first, so energies over the bare film may be too high by as much, and the barrier off by as much.", "r²SCAN+rVV10": 2.08, "r²SCAN": 2.21, "rev-vdW-DF2": 2.12, "PBE0-D3(BJ)": 1.98}], "agreement": {"margin": 0.1, "all methods": {"on_each_member's_sign": {"agree": 2, "disagree": 0}, "on_each_pair's_order": {"agree": 1, "disagree": 0}}, "r²SCAN against r²SCAN+rVV10": {"on_each_member's_sign": {"agree": 2, "disagree": 0}, "on_each_pair's_order": {"agree": 1, "disagree": 0}, "mean_difference": 0.13, "mean_absolute_difference_as_percent_of_the_mean_size": 6.9, "mean_absolute_difference_in_changes_between_members_as_percent_of_their_mean_size": 0.0}, "rev-vdW-DF2 against r²SCAN+rVV10": {"on_each_member's_sign": {"agree": 2, "disagree": 0}, "on_each_pair's_order": {"agree": 1, "disagree": 0}, "mean_difference": 0.065, "mean_absolute_difference_as_percent_of_the_mean_size": 3.4, "mean_absolute_difference_in_changes_between_members_as_percent_of_their_mean_size": 13.2}, "PBE0-D3(BJ) against r²SCAN+rVV10": {"on_each_member's_sign": {"agree": 2, "disagree": 0}, "on_each_pair's_order": {"agree": 1, "disagree": 0}, "mean_difference": -0.07, "mean_absolute_difference_as_percent_of_the_mean_size": 3.7, "mean_absolute_difference_in_changes_between_members_as_percent_of_their_mean_size": 15.8}}}, {"quantity": "a typical energy of reaction, in eV", "methods_and_checks": ["Plane-wave PAW DFT in VASP 6.6.1, at Γ, in periodic amorphous cells with no surface, which a learned potential quenched or annealed and DFT relaxed. The learned potential PET-MAD searched the bonds, and r²SCAN+rVV10 repeated a few. The other methods are single points at its structures. A molecule H–Y splits across a bond M–X, to give M–Y and X–H. It reacts, with no second one to help it, and energies have no zero-point term. A top is a path's highest saddle, and its barrier counts from the lowest minimum found before it, inside the film. A lowest value is among the few bonds that DFT repeated, and a typical one is a mean over about three near the potential's median. Energies over the free gas include the strain of making room in a cell of fixed volume, which a surface would spare, and which can outweigh the bonds' own energies in a dense film or for a large molecule. At a metal, Y usually ends among several cations, of which M is only one and needn't be the nearest, so a film's different bonds can give much the same products. In a silicate X may have no second Si, so that the reaction there cuts no bridge between two Si. These reactions missed our thin check against measurements: the lowest energies of reaction were about 1.1 eV (530%) too low, the measured ones lay between our lowest and typical ones, and one of three orders was wrong. In small molecules all four functionals put such tops about 0.2 eV (15%) under CCSD(T)'s, so their agreement doesn't bound the error. A typical value is also unsure by about 0.2 eV (11 to 27%), from the choice of bonds. In films with a metal, a harder search moved values by up to 0.4 eV (about half their size), and a large molecule's typical ones by far more."], "members": [{"member": "amorphous SrTiO₃", "note": "It's over 3 bonds. M and X stay bonded at 2 of them.", "r²SCAN+rVV10": 1.1, "r²SCAN": 1.23, "rev-vdW-DF2": 1.23, "PBE0-D3(BJ)": 0.96}, {"member": "amorphous TiO₂", "note": "It's over 3 bonds. M and X stay bonded at 2 of them. A doubt at one of them: With the gas taken from the path's start, the film relaxes to a form 0.19 eV over its first, so energies over the bare film may be too high by as much, and the barrier off by as much.", "r²SCAN+rVV10": 1.56, "r²SCAN": 1.68, "rev-vdW-DF2": 1.61, "PBE0-D3(BJ)": 1.41}], "agreement": {"margin": 0.1, "all methods": {"on_each_member's_sign": {"agree": 2, "disagree": 0}, "on_each_pair's_order": {"agree": 1, "disagree": 0}}, "r²SCAN against r²SCAN+rVV10": {"on_each_member's_sign": {"agree": 2, "disagree": 0}, "on_each_pair's_order": {"agree": 1, "disagree": 0}, "mean_difference": 0.125, "mean_absolute_difference_as_percent_of_the_mean_size": 9.4, "mean_absolute_difference_in_changes_between_members_as_percent_of_their_mean_size": 2.2}, "rev-vdW-DF2 against r²SCAN+rVV10": {"on_each_member's_sign": {"agree": 2, "disagree": 0}, "on_each_pair's_order": {"agree": 1, "disagree": 0}, "mean_difference": 0.09, "mean_absolute_difference_as_percent_of_the_mean_size": 6.8, "mean_absolute_difference_in_changes_between_members_as_percent_of_their_mean_size": 17.4}, "PBE0-D3(BJ) against r²SCAN+rVV10": {"on_each_member's_sign": {"agree": 2, "disagree": 0}, "on_each_pair's_order": {"agree": 1, "disagree": 0}, "mean_difference": -0.145, "mean_absolute_difference_as_percent_of_the_mean_size": 10.9, "mean_absolute_difference_in_changes_between_members_as_percent_of_their_mean_size": 2.2}}}]}